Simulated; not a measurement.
{"formula": "KCuIF", "space_group": "P3m1", "property": "effective masses", "method": {"name": "r²SCAN+rVV10 without spin–orbit coupling or phonons, as the bare bands' conductivity masses, averaged over each edge's carriers at 300 K", "program": "The DFT code and BoltzTraP2 26.3.1", "known_error": "In our tests against HSE06 with spin–orbit coupling, r²SCAN's mean masses were 8% off for the electrons of 12 semiconductors and 13% off for the holes of nine, which were mostly too light."}, "notes": ["A carrier's mass is the harmonic mean over directions.", "The distance to the next band is the least at one k-point, among the states within 0.1 eV of the edge.", "Spin–orbit coupling on its heavy atoms can change the masses markedly.", "Spin–orbit coupling splits a degenerate valence top, and can make the holes' density-of-states mass lighter.", "Values are capped at 50 mₑ. A heavier mass is only rough, and the interpolation's noise can make it far too light.", "The remaining notes are on the crystal's structure and ground state.", "r²SCAN binds monovalent Cu in halides too weakly against divalent Cu and the metal, by 0.3 to 0.5 eV for each Cu atom in our tests against measurement. So it makes the real CuCl, CuBr and CuI unstable, and halides with less Cu too stable.", "r²SCAN+rVV10 puts Cu's and Ag's filled d levels too high, so such a compound's gap is typically 1 to 2 eV too narrow, and can close."], "values": {"electron_mass_mₑ": 0.27, "electron_masses_by_direction_mₑ": {"in the ab plane": 0.21, "along c": 0.64}, "electron_density_of_states_mass_mₑ": 0.29, "effective_density_of_conduction_states_at_300_K_per_cm3": 4e+18, "conduction_bottom_at": "Γ", "distance_to_the_next_conduction_band_eV": 1.65, "hole_mass_mₑ": 1.1, "hole_masses_by_direction_mₑ": {"in the ab plane": 0.76, "along c": "over 50"}, "hole_density_of_states_mass_mₑ": 3.6, "effective_density_of_valence_states_at_300_K_per_cm3": 1.7e+20, "valence_top_at": "Γ", "distance_to_the_next_valence_band_eV": 0.0}, "structure": {"cell": {"a": 4.296, "c": 5.965}, "sites": [["K", "1a", 0, 0, 0], ["Cu", "1b", "1/3", "2/3", 0.4239], ["I", "1c", "2/3", "1/3", 0.5476], ["F", "1b", "1/3", "2/3", 0.0875]], "relaxed_in": "r²SCAN+rVV10", "starting_structure": "a calculated one from the Alexandria database"}, "ground_state": {"method": "r²SCAN+rVV10", "program": "dft", "energy_above_hull_meV_per_atom": 73, "magnetic_order": "none"}, "notes_on_the_results": {"notes": ["Holes, whose edge lies at Γ: 0.76 mₑ in the ab plane and 74 along c, with a harmonic mean of 1.13. Their density-of-states mass, with all bands and valleys, is 3.61 mₑ. Two bands meet at the edge, to within 5 meV."]}, "run_times": {"this_property": ["r²SCAN+rVV10 single point with band energies, 6 runs (4 atoms, 108 k-points): from 7 s (bands at 63 k-points) to 14 s (bands at 320 k-points) on 4 vCPUs (Intel Xeon), summing to 69 s.", "BoltzTraP2, band interpolation and Boltzmann transport (4 atoms, 4 bands, 359 irreducible k-points): 35 s on 4 vCPUs (AMD EPYC).", "Together these used 6.9 vCPU-minutes."]}}